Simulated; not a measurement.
{"formula": "MgRuRhGe", "space_group": "F-43m", "property": "Bader charges", "method": {"name": "r²SCAN, with Bader's analysis of the density", "program": "our DFT code", "known_error": "In our tests on over 100 crystals, our DFT code's and VASP's mean charges of an element differed by 0.01 e in the median, and by about 0.3 e at most, in perchlorates, where our DFT code's match a calculation with all the electrons."}, "notes": ["A Bader charge is not an oxidation state: in a salt it's usually smaller, and in an alloy it also counts how the atoms share the space.", "Our own script averages the atoms' charges, and gives any maximum of the density on a bond between two like atoms of a non-metal or metalloid to those atoms.", "Electrons between the atoms, as in an electride, count as an atom's unless the density has a maximum there."], "structure": {"cell": {"a": 6.039}, "sites": [["Mg", "4a", 0, 0, 0], ["Ru", "4c", 0.25, 0.25, 0.25], ["Rh", "4d", 0.75, 0.75, 0.75], ["Ge", "4b", 0.5, 0.5, 0.5]], "relaxed_in": "r²SCAN", "starting_structure": "a calculated one from the Alexandria database"}, "values": {"mean_charges_e": {"Mg": 1.61, "Ru": -0.83, "Rh": -0.96, "Ge": 0.18}, "mean_basin_volumes_Å3": {"Mg": 4.7, "Ru": 18.4, "Rh": 18.3, "Ge": 13.6}}, "ground_state": {"method": "r²SCAN", "program": "our DFT code", "energy_above_hull_meV_per_atom": 16, "magnetic_order": "none"}, "run_times": {"this_property": ["Our DFT code, r²SCAN single point with Bader charges (4 atoms, 16×16×16 k-mesh): 15 s on 4 vCPUs (AMD EPYC)."]}}